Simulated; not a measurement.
{"formula": "C20H28CuNa2O26", "space_group": "C2/m", "property": "magnetic ground state among collinear orders", "method": {"name": "r²SCAN+rVV10", "program": "dft", "known_error": "On insulators without a U in our tests, it told rightly whether a magnet has a net moment or is an antiferromagnet in 124 of 135, missed measured ordered moments by 0.4 μB on average, and gave an order to 9 of 22 that really have none. Its competing phases and elements may have used any of our builds. Put on one zero, their energies agreed within 0.13 meV per atom in nine of ten, but about one magnetic run in fifty ended in another state."}, "notes": ["The moments are spins alone, and a site's is that within a sphere whose radius is about 0.4 of its atom's shortest bond.", "A label such as O4 counts that element's sites, in the structure's order.", "r²SCAN binds monovalent Cu in oxides too weakly against divalent Cu and the metal, by about 0.1 eV for each Cu atom in our test against measurement. So it makes Cu₂O unstable against CuO and Cu, though the real one is stable.", "Without a U, the gap in r²SCAN+rVV10 of a compound with moments on an open d shell can be several times too narrow."], "caution": "Some of these results are doubtful; see the notes after them.", "values": {"magnetic_order": "ferromagnetic", "kind_of_order_is_decided_in_this_method": false, "net_moment_μB_per_formula_unit": 1.0, "magnetisation_T": 0.016, "site_moments_μB": {"Cu": 0.77, "O4": 0.03}}, "structure": {"cell": {"a": 7, "b": 20.275, "c": 10.28, "beta": 103.08}, "sites": [["Na", "4i", 0.3178, 0, 0.3288], ["Cu", "2a", 0, 0, 0], ["H", "4h", 0, 0.1271, 0.5], ["H", "4h", 0, 0.3671, 0.5], ["H", "8j", 0.0741, 0.3757, 0.0683], ["H", "8j", 0.0811, 0.1262, 0.0664], ["H", "8j", 0.0945, 0.0386, 0.7604], ["H", "8j", 0.1452, 0.4611, 0.949], ["H", "8j", 0.1915, 0.2481, 0.1625], ["H", "8j", 0.2214, 0.4618, 0.3985], ["C", "4h", 0, 0.1804, 0.5], ["C", "4h", 0, 0.3139, 0.5], ["C", "8j", 0.1052, 0.718, 0.6137], ["C", "8j", 0.1067, 0.2123, 0.6132], ["C", "8j", 0.2058, 0.3294, 0.7214], ["C", "8j", 0.2134, 0.1657, 0.7208], ["O", "4g", 0, 0.0974, 0], ["O", "4g", 0, 0.4057, 0], ["O", "4i", 0.0218, 0, 0.7789], ["O", "4i", 0.2861, 0, 0.0778], ["O", "4i", 0.3312, 0, 0.5643], ["O", "8j", 0.1935, 0.1937, 0.1655], ["O", "8j", 0.1901, 0.3111, 0.1682], ["O", "8j", 0.1929, 0.3888, 0.7013], ["O", "8j", 0.2046, 0.1056, 0.6972]], "relaxed_in": "r²SCAN+rVV10", "starting_structure": "a measured one from the Crystallography Open Database"}, "ground_state": {"method": "r²SCAN+rVV10", "program": "dft", "energy_above_hull_meV_per_atom": 95}, "notes_on_the_results": {"notes": ["The lowest orders that were compared lie within 1 meV per magnetic atom of each other, so in this method the crystal would order only below about 10 K, if at all, unless other pairs of spins couple more strongly.", "Its volume ends 6% smaller than in the measured structure from which it began. The calculation leaves out thermal and zero-point expansion.", "The magnetic order is undecided, since the lowest states are too close to rank with confidence. One of them has opposed spins and no net moment, and the values are for another.", "This is the lowest state found from seven collinear starts. With the full k-points, and relaxed only where that promised a gain, the best other state, in which the share of Cu–Cu pairs that are opposed is none at 7.00 Å, all at 10.28 Å and all at 10.72 Å, lies within 0.1 meV per Cu of it."]}}